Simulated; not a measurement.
{"material": "amorphous SiO₂/largely crystalline HfO₂ with an oxide layer of 75% Dy and 25% Cs", "family": "dipole layers between amorphous silica and largely crystalline hafnia", "design": {"dopant": "Dy", "codopant": "Cs", "share": 25}, "added_cations_1e14_per_cm2": {"Cs": 1.81, "Dy": 5.44}, "method": "Learned potentials made this structure. NEP89 quenched the two films, and PET-MAD relaxed them, and then, with every mass set to 25 u, melted the middle of the stack at 5000 K, held it at 3200 K for 4.5 ps, cooled it to 1400 K in 9 ps and then to 100 K, and relaxed it. r²SCAN in our DFT code at 500 eV (PAW, Γ point, dipole correction) then relaxed it for up to 12 steps, towards 0.12 eV/Å. Atoms tagged 0 stayed where the potentials put them, and those tagged 2 moved as one body. The undoped stacks' and crystalline oxides' values were calculated beforehand in our DFT code, with the same PAW files. A threshold shift is the vacuum step of a blank, which is the same stack with a layer of HfO₂, less this stack's. The learned potential is poor for open 4f shells, so it melted Y in place of Dy, and only the DFT relaxation tells the two apart. There Dy is trivalent, with its 4f electrons held in the core, so their levels are left out of the gap.", "check_against_measurements": "This method missed its check: for six elements, differences between mean shifts were 0.32 V off, where 0.25 was allowed and predicting no change gives 0.44. That supports a large change's direction, and not its size. The other quantities are unchecked. No measured shift was compared for Cs. Measured with Dy alone, in other stacks: about −0.25 V from a 1 nm cap, of which an unknown share reached the interface (Van Elshocht et al., Journal of Vacuum Science and Technology B 27, 209, 2009).", "limits": "There is no silicon channel, gate metal or fixed charge, and the layer was put at the interface by hand. The potentials have no explicit long-range electrostatics. PET-MAD's energies favour large dipoles more than r²SCAN's do, so it probably exaggerates differences between layers. The slab's free faces can set its gap. The melt's height is fixed by an assumed volume for each oxide, which the added thickness mostly repeats.", "note": "This is one small glass. Its step scatters from glass to glass by 0.6 to 1.2 V, depending on the layer, so only the mean of many is a prediction. A state's shares are as our DFT code divides it among the atoms, and another division would give other shares.", "caution": "Some of these results are doubtful; see the notes after them.", "zero_of_the_shifts": "The blank only adds HfO₂ to HfO₂, which should shift nothing, yet its vacuum step lies 0.26 ± 0.05 V from that of the stack with no layer, for an unknown cause. So the zero of these shifts is unsure by about that much, and those from the blank were mostly more negative than the measured ones.", "threshold_shift_of_all_cells_V": {"mean": -0.76, "standard_error": 0.079, "cells": 125, "mean_from_the_stack_with_no_layer": -0.489}, "r2SCAN": {"vacuum_step_hafnia_less_silica_eV": -0.187, "slab_gap_eV": 4.301, "highest_filled_state_shares": {"O": 0.96, "Si": 0.0, "Hf": 0.04, "Dy": 0.0, "Cs": 0.0}, "lowest_empty_state_shares": {"O": 0.43, "Si": 0.01, "Hf": 0.53, "Dy": 0.03, "Cs": 0.0}, "threshold_shift_V": -0.84, "largest_force_left_eV_per_angstrom": 0.19, "dopants": {"Cs": {"effective_coordination_number": 7.63, "oxygen_bond_angstrom": 3.014, "share_of_its_oxygens_on_Si": 0.71, "share_of_its_oxygens_on_Hf": 0.53}, "Dy": {"effective_coordination_number": 5.58, "oxygen_bond_angstrom": 2.289, "share_of_its_oxygens_on_Si": 0.4, "share_of_its_oxygens_on_Hf": 0.83}}, "Si_O_Si_bridges": 41, "oxygens_on_one_Si": 14, "O_O_bonds": 0}, "structure_from_the_learned_potentials": {"cell_angstrom": [10.5, 10.5, 29.0], "elements": "O Si O Si O O O O O O Si O Si O O O O Si O Si O O O Si O O Si O O O O Si Si Si O O Si O Si O O O O O O O Si Si Si O Si O Si Si O Si O O O O Si O Si Si O O O O O O Si O O Hf O O O O O O O Hf O O Hf O O Hf Hf Hf Hf O O O O O Hf O O O O O Hf O Hf Hf Hf O Hf O Hf Hf O O O Hf O Hf Hf O O O O Hf O O O O O O Hf O O Hf O O Hf O O Hf Hf O O O O O O O Dy O Dy Dy Dy Dy Cs Cs O O O Dy O O", "tags": "100011000101101101011011100110011111000111001110001001111000010000000100112112122211122211122211212112212121122112112112212212222112221121122211111111111111111111", "positions_angstrom": [[1.136, 3.435, 10.123], [8.499, 0.38, 6.448], [6.005, 5.307, 8.04], [9.253, 5.872, 6.983], [7.637, 4.545, 12.519], [6.978, 3.82, 9.896], [2.183, 1.842, 8.228], [8.112, 10.235, 7.891], [0.698, 2.908, 6.308], [6.405, 9.108, 9.602], [9.8, 2.844, 7.155], [9.171, 5.089, 10.362], [0.965, 1.998, 9.36], [5.594, 0.103, 7.421], [3.047, 3.617, 11.961], [8.473, 2.432, 11.331], [1.512, 9.627, 7.897], [7.371, 8.806, 10.931], [10.091, 1.973, 8.492], [9.404, 6.64, 9.881], [4.456, 4.142, 9.879], [7.318, 10.379, 5.436], [6.763, 1.171, 9.594], [3.923, 4.913, 11.254], [8.3, 7.512, 10.664], [7.854, 5.862, 6.15], [1.434, 7.113, 6.134], [0.248, 10.436, 13.139], [2.712, 8.311, 9.858], [1.994, 0.681, 5.868], [9.397, 4.352, 7.521], [1.911, 7.312, 10.943], [1.05, 0.856, 12.142], [1.398, 3.711, 11.722], [2.028, 8.056, 12.315], [9.846, 8.998, 15.791], [5.011, 2.874, 6.233], [5.503, 6.865, 5.933], [4.252, 7.87, 5.94], [6.505, 8.606, 12.291], [4.974, 5.378, 15.49], [8.306, 10.162, 11.042], [9.069, 6.907, 8.246], [4.816, 9.271, 5.225], [0.387, 7.098, 10.32], [2.692, 5.878, 10.765], [8.075, 4.091, 11.068], [2.5, 8.381, 8.289], [2.096, 2.129, 6.624], [8.59, 2.023, 6.425], [5.272, 3.783, 15.346], [5.71, 4.23, 5.652], [5.738, 3.947, 8.916], [1.254, 4.986, 14.194], [2.349, 6.08, 14.598], [7.537, 1.101, 11.041], [0.877, 4.98, 12.559], [1.685, 7.072, 7.753], [0.053, 6.23, 6.015], [9.991, 10.393, 6.142], [1.025, 9.971, 6.367], [4.947, 5.652, 12.176], [6.66, 10.376, 8.603], [6.28, 5.552, 6.439], [3.852, 8.416, 7.407], [5.303, 1.534, 5.351], [3.381, 3.003, 6.199], [5.571, 2.79, 7.777], [1.128, 8.597, 5.539], [0.716, 2.43, 12.439], [5.718, 0.02, 5.798], [2.946, 6.941, 5.448], [2.644, 0.729, 12.563], [8.272, 7.901, 16.451], [6.358, 9.11, 21.956], [6.857, 3.57, 15.679], [1.248, 5.074, 20.05], [6.355, 3.864, 21.957], [1.363, 7.897, 19.188], [8.108, 3.537, 23.768], [8.107, 8.789, 23.768], [4.605, 4.978, 22.25], [7.885, 6.144, 15.647], [0.978, 10.35, 20.199], [9.748, 0.708, 19.536], [9.856, 9.112, 21.952], [1.114, 1.095, 23.715], [8.106, 10.226, 22.242], [8.959, 4.434, 15.872], [2.712, 0.734, 19.653], [3.219, 2.149, 14.013], [9.859, 1.137, 21.761], [4.608, 1.095, 23.715], [2.854, 3.865, 21.958], [2.699, 5.503, 17.77], [9.751, 4.279, 17.628], [4.608, 10.225, 22.243], [4.463, 10.169, 20.092], [1.105, 3.535, 23.775], [4.221, 7.632, 18.396], [10.424, 5.34, 14.976], [6.357, 6.388, 21.766], [2.856, 7.641, 23.347], [10.219, 0.218, 17.657], [2.856, 2.388, 23.342], [2.824, 6.714, 19.551], [9.857, 2.391, 23.343], [4.368, 7.881, 14.62], [0.781, 8.929, 17.473], [1.102, 8.788, 23.769], [1.106, 4.976, 22.25], [9.936, 4.0, 19.522], [7.819, 0.554, 14.514], [2.859, 1.142, 21.755], [3.695, 2.162, 18.626], [5.604, 9.001, 18.805], [4.602, 3.535, 23.771], [6.322, 9.986, 13.905], [3.426, 6.753, 16.041], [9.86, 3.86, 21.956], [8.1, 1.098, 23.713], [8.361, 9.87, 20.057], [1.113, 6.348, 23.719], [1.105, 10.228, 22.242], [9.284, 2.739, 14.886], [2.861, 6.391, 21.763], [2.855, 9.116, 21.96], [9.856, 6.387, 21.765], [8.108, 6.347, 23.721], [6.461, 1.032, 12.249], [2.695, 3.868, 18.991], [6.355, 1.138, 21.756], [4.608, 8.785, 23.768], [6.358, 7.639, 23.347], [2.442, 10.228, 17.988], [8.47, 5.26, 20.074], [9.857, 7.644, 23.344], [4.057, 4.91, 20.01], [2.118, 0.828, 15.196], [6.355, 2.39, 23.34], [8.108, 4.977, 22.248], [4.607, 6.345, 23.725], [1.96, 3.561, 14.514], [7.247, 7.931, 18.298], [4.173, 2.823, 16.053], [5.121, 3.156, 13.826], [9.766, 7.546, 17.875], [1.184, 2.498, 19.446], [8.959, 7.517, 19.818], [5.583, 10.136, 17.326], [3.864, 0.733, 16.686], [6.054, 6.62, 13.826], [2.585, 9.252, 14.013], [7.414, 2.601, 13.681], [3.982, 0.52, 10.184], [6.349, 3.419, 18.833], [6.943, 8.478, 15.014], [4.571, 0.31, 14.457], [8.814, 2.405, 19.521], [10.021, 0.642, 15.158], [2.137, 8.338, 16.1], [0.983, 0.802, 10.467]]}, "structure_after_r2SCAN": {"cell_angstrom": [10.5, 10.5, 29.0], "elements": "O Si O Si O O O O O O Si O Si O O O O Si O Si O O O Si O O Si O O O O Si Si Si O O Si O Si O O O O O O O Si Si Si O Si O Si Si O Si O O O O Si O Si Si O O O O O O Si O O Hf O O O O O O O Hf O O Hf O O Hf Hf Hf Hf O O O O O Hf O O O O O Hf O Hf Hf Hf O Hf O Hf Hf O O O Hf O Hf Hf O O O O Hf O O O O O O Hf O O Hf O O Hf O O Hf Hf O O O O O O O Dy O Dy Dy Dy Dy Cs Cs O O O Dy O O", "tags": "100011000101101101011011100110011111000111001110001001111000010000000100112112122211122211122211212112212121122112112112212212222112221121122211111111111111111111", "positions_angstrom": [[1.113, 3.421, 10.088], [8.499, 0.38, 6.448], [6.005, 5.307, 8.04], [9.253, 5.872, 6.983], [7.632, 4.556, 12.511], [6.975, 3.817, 9.902], [2.183, 1.842, 8.228], [8.112, 10.235, 7.891], [0.698, 2.908, 6.308], [6.396, 9.105, 9.588], [9.8, 2.844, 7.155], [9.16, 5.087, 10.338], [0.963, 1.983, 9.344], [5.594, 0.103, 7.421], [3.014, 3.649, 11.925], [8.462, 2.431, 11.314], [1.512, 9.627, 7.897], [7.365, 8.8, 10.912], [10.091, 1.973, 8.492], [9.401, 6.641, 9.872], [4.435, 4.139, 9.852], [7.318, 10.379, 5.436], [6.774, 1.183, 9.565], [3.898, 4.924, 11.214], [8.288, 7.522, 10.656], [7.854, 5.862, 6.15], [1.434, 7.113, 6.134], [0.191, 10.417, 13.079], [2.724, 8.324, 9.852], [1.994, 0.681, 5.868], [9.397, 4.352, 7.521], [1.893, 7.326, 10.91], [1.04, 0.814, 12.093], [1.378, 3.696, 11.669], [1.959, 8.092, 12.28], [9.804, 8.949, 15.635], [5.011, 2.874, 6.233], [5.503, 6.865, 5.933], [4.252, 7.87, 5.94], [6.48, 8.6, 12.256], [4.849, 5.348, 15.318], [8.298, 10.161, 11.02], [9.069, 6.907, 8.246], [4.816, 9.271, 5.225], [0.386, 7.109, 10.279], [2.675, 5.898, 10.74], [8.074, 4.1, 11.049], [2.5, 8.381, 8.289], [2.096, 2.129, 6.624], [8.59, 2.023, 6.425], [5.173, 3.76, 15.212], [5.71, 4.23, 5.652], [5.738, 3.947, 8.916], [1.112, 5.003, 14.08], [2.191, 6.153, 14.368], [7.532, 1.1, 11.009], [0.752, 4.946, 12.455], [1.685, 7.072, 7.753], [0.053, 6.23, 6.015], [9.991, 10.393, 6.142], [1.025, 9.971, 6.367], [4.959, 5.651, 12.117], [6.66, 10.376, 8.603], [6.28, 5.552, 6.439], [3.852, 8.416, 7.407], [5.303, 1.534, 5.351], [3.381, 3.003, 6.199], [5.571, 2.79, 7.777], [1.128, 8.597, 5.539], [0.774, 2.389, 12.425], [5.718, 0.02, 5.798], [2.946, 6.941, 5.448], [2.626, 0.67, 12.511], [8.194, 7.912, 16.332], [6.002, 9.16, 21.771], [6.753, 3.582, 15.579], [0.867, 5.061, 19.892], [6.0, 3.913, 21.772], [1.383, 7.954, 18.964], [7.753, 3.587, 23.583], [7.752, 8.838, 23.584], [4.25, 5.027, 22.066], [7.752, 6.166, 15.483], [0.635, 10.37, 19.997], [9.399, 0.683, 19.327], [9.501, 9.161, 21.767], [0.759, 1.145, 23.53], [7.751, 10.276, 22.057], [8.822, 4.444, 15.741], [2.361, 0.869, 19.482], [3.082, 2.161, 13.98], [9.504, 1.186, 21.576], [4.253, 1.145, 23.53], [2.499, 3.914, 21.773], [2.673, 5.686, 17.616], [9.596, 4.341, 17.488], [4.253, 10.275, 22.058], [4.165, 10.388, 19.937], [0.75, 3.585, 23.591], [4.404, 7.871, 18.812], [10.286, 5.378, 14.86], [6.002, 6.437, 21.581], [2.501, 7.691, 23.162], [9.934, 0.192, 17.486], [2.501, 2.438, 23.158], [2.881, 6.883, 19.444], [9.502, 2.44, 23.158], [4.302, 7.868, 14.478], [0.693, 8.938, 17.353], [0.747, 8.838, 23.585], [0.751, 5.025, 22.065], [9.63, 3.968, 19.381], [7.725, 0.555, 14.456], [2.504, 1.191, 21.57], [3.333, 2.309, 18.458], [5.766, 9.362, 18.987], [4.247, 3.585, 23.586], [6.225, 9.993, 13.854], [3.294, 6.704, 15.807], [9.505, 3.91, 21.772], [7.744, 1.148, 23.528], [7.86, 9.922, 19.849], [0.758, 6.397, 23.534], [0.75, 10.277, 22.057], [9.192, 2.744, 14.784], [2.506, 6.441, 21.578], [2.5, 9.165, 21.776], [9.501, 6.437, 21.581], [7.753, 6.397, 23.536], [6.416, 1.018, 12.179], [2.341, 4.016, 18.832], [6.0, 1.187, 21.572], [4.253, 8.834, 23.584], [6.002, 7.689, 23.162], [2.179, 10.361, 17.8], [8.139, 5.251, 19.872], [9.502, 7.693, 23.16], [3.758, 4.94, 19.877], [2.001, 0.86, 15.112], [6.0, 2.44, 23.156], [7.753, 5.027, 22.063], [4.252, 6.394, 23.54], [1.868, 3.632, 14.487], [7.115, 8.009, 18.092], [4.078, 2.808, 15.931], [5.044, 3.1, 13.714], [9.656, 7.544, 17.787], [0.852, 2.524, 19.281], [8.658, 7.42, 19.625], [5.615, 10.442, 17.459], [3.789, 0.746, 16.67], [6.054, 6.632, 13.777], [2.533, 9.277, 13.972], [7.325, 2.588, 13.613], [3.999, 0.58, 10.171], [6.008, 3.416, 18.703], [6.837, 8.506, 14.951], [4.474, 0.282, 14.453], [8.497, 2.375, 19.25], [9.914, 0.632, 15.091], [2.127, 8.353, 16.025], [0.97, 0.776, 10.432]]}, "notes_on_the_results": {"known_limit": "Where our DFT code holds a lanthanide's 4f shell in the core, it uses pslibrary's PAW files with an added f projector. That projector was set by agreement with VASP, so a repeat in VASP isn't wholly independent. "}, "run_times": ["melt and quench of 2 cells with the learned potential PET-MAD, 64 runs (162 atoms): 1,912 to 5,877 s each on 4 vCPUs (AMD EPYC, Intel Xeon).", "r²SCAN relaxation in our DFT code, 126 runs (162 atoms): 134 to 1,678 s each on 16 vCPUs (AMD EPYC, Intel Xeon).", "HSE06 single point in our DFT code, 4 runs (162 atoms): 499 to 772 s each on 16 vCPUs (AMD EPYC)."]}